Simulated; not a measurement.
{"material": "amorphous Ge₁₃Se₄₇Te₃₀S₁₀", "family": "selector and phase-change alloys", "design": {"base": "Se", "second": "Ge", "second_percent": 13, "third": "S", "third_percent": 10, "fourth": "Te", "fourth_percent": 30}, "nominal_atomic_percent": {"Ge": 13.0, "S": 10.0, "Se": 47.0, "Te": 30.0}, "method": "One cell of this glass, which learned potentials quenched from the melt and DFT then relaxed. One cell's values scatter about the glass's. The melts were cooled under a load, which was chosen to bring six trial glasses near their measured densities. So fast a quench leaves more disorder than a real glass has, and the composition may really crystallise or unmix. VASP then calculated the cells in r²SCAN+rVV10 at one k-point, without spin. A cell counts as relaxed if no force is over 0.15 eV/Å. A learned potential proposes how the ions follow a strain or a field, and directions in which it slides are pinned. That can leave one cell's modulus a fifth too high. The moduli are Voigt's averages, an upper bound. Neighbours are counted within 0.4 Å of the sum of their covalent radii but not across four-membered rings, and their means are over the atoms. The mean bond length averages each kind of bond's median. The formation energy is from the elements' crystals and molecules, whose runs had their own cutoff and k-meshes, with no correction. The electrons' responses are plain r²SCAN's. The spectrum is of independent electrons on a finer mesh, with the empty bands raised by HSE06's shift. Tauc's line is fitted where α is 100,000 to 400,000 per cm. The index is at 1550 nm, from that spectrum alone. The index leaves out the defects' absorption, below the Tauc gap or under 0.25 eV in r²SCAN. A nearly gapless cell's index can be a fifth from the others'.", "check_against_measurements": {"summary": "Against measurements on chalcogenide films and glasses, this method's mean error, and its root-mean-square error in a change, were: density 3% low and 4% (32 cases, and 1 with no value); Young's modulus 14% low and 20% (32 cases); index 7% high and 11% (18 cases); dielectric constant κ 4% high and 24% (8 cases, and 2 with no value); Tauc gap 22% low and 29% (27 cases). Over amorphous materials of all sorts, they were 1% high and 2% for 50 bond lengths, and 1% high and 13% for 53 coordination numbers. Between like materials the Tauc gap did no better than predicting no change. There were too few cases to judge dielectric constant κ. No formation energy or thermal conductivity was compared.", "properties": {"density": {"bar": "met", "least_change_taken_as_resolved": "10%"}, "Young's modulus": {"bar": "missed, with an error in a change of 20%, against a bar of 13% and 44% for predicting no change", "least_change_taken_as_resolved": "22%"}, "refractive index": {"bar": "missed, with an error in a change of 11%, against a bar of 3.5% and 22% for predicting no change", "least_change_taken_as_resolved": "13%"}, "mean bond length": {"bar": "missed, with an error in a change of 2.7% among films, against a bar of 2% and 22% for predicting no change", "least_change_taken_as_resolved": "4%"}, "mean coordination number": {"bar": "missed, with an error in a change of 13% (15% among films), against a bar of 10% and 69% for predicting no change", "least_change_taken_as_resolved": "17%"}}, "failed": {"Tauc gap, between like materials": "an error in a change of 29%, against a bar of 9% and 24% for predicting no change"}}, "atoms_in_the_cell": {"Ge": 13, "S": 10, "Se": 47, "Te": 30}, "density_g_per_cm3": 4.542, "youngs_modulus_gpa": 15.798, "mean_coordination": 2.42, "mean_bond_length_angstrom": 2.508, "formation_energy_ev_per_atom": -0.022, "static_dielectric_constant": 15.622, "refractive_index": 3.274, "tauc_gap_ev": 1.0, "bulk_modulus_gpa": 12.203, "shear_modulus_gpa": 6.151, "electronic_dielectric_constant": 9.749, "hse06_gap_between_levels_at_gamma_ev": 0.655, "failures": [], "structure_from_the_learned_potential": {"cubic_cell_side_angstrom": 14.68, "positions_angstrom": {"Ge": [[4.134, 11.101, 8.467], [12.866, 8.968, 2.828], [5.14, 7.115, 14.33], [11.94, 14.019, 3.619], [5.799, 3.161, 11.33], [4.263, 13.965, 0.504], [5.527, 1.171, 2.463], [10.119, 14.108, 6.52], [2.487, 9.33, 10.242], [10.006, 7.181, 1.802], [1.619, 14.519, 13.3], [0.22, 11.607, 3.54], [7.387, 9.343, 0.964]], "S": [[12.24, 14.281, 5.797], [13.305, 10.372, 4.494], [4.594, 1.5, 0.449], [2.06, 13.619, 0.63], [8.528, 8.638, 2.738], [4.629, 9.966, 10.349], [4.48, 6.524, 12.269], [7.273, 7.759, 14.08], [4.047, 9.053, 14.667], [12.485, 0.942, 0.313]], "Se": [[2.248, 7.145, 9.339], [8.772, 13.484, 4.604], [5.75, 1.98, 9.2], [13.472, 12.352, 13.99], [9.347, 5.052, 1.197], [10.339, 12.243, 3.344], [0.521, 0.619, 9.8], [11.004, 8.328, 14.623], [7.673, 2.089, 2.187], [13.623, 5.1, 12.141], [5.4, 13.452, 2.509], [5.204, 13.219, 8.682], [1.545, 9.469, 12.394], [1.848, 8.349, 5.372], [14.07, 13.654, 2.656], [14.434, 2.764, 5.314], [4.595, 10.054, 6.379], [10.617, 2.708, 12.749], [8.139, 11.588, 12.673], [5.151, 9.7, 1.796], [4.32, 2.207, 4.242], [1.111, 10.524, 1.575], [1.769, 11.04, 8.736], [11.264, 9.29, 7.312], [11.607, 13.861, 9.619], [4.595, 5.384, 1.17], [13.649, 7.61, 9.994], [4.86, 12.827, 13.199], [1.985, 11.921, 5.097], [14.396, 6.572, 13.761], [0.983, 2.112, 13.382], [1.533, 5.444, 0.124], [10.104, 12.561, 8.305], [1.967, 2.468, 10.271], [13.344, 1.52, 10.909], [3.645, 14.438, 11.976], [6.918, 1.512, 12.655], [11.668, 10.202, 1.2], [7.967, 8.317, 6.719], [7.557, 8.543, 10.578], [0.048, 13.119, 12.184], [11.617, 13.8, 14.031], [8.342, 11.458, 0.314], [11.702, 7.053, 3.496], [0.292, 8.336, 1.834], [8.482, 2.075, 4.456], [9.268, 1.448, 7.269]], "Te": [[10.374, 10.936, 11.684], [1.449, 14.222, 6.019], [9.968, 6.869, 7.591], [7.76, 10.063, 8.571], [9.993, 8.211, 11.196], [14.577, 6.602, 5.767], [13.682, 8.895, 7.698], [5.494, 13.797, 6.229], [4.728, 6.541, 8.814], [2.82, 7.259, 3.288], [3.637, 4.236, 12.403], [2.119, 0.968, 3.773], [12.515, 4.817, 8.533], [0.841, 3.277, 1.225], [11.221, 1.482, 2.304], [5.274, 7.042, 4.769], [6.706, 11.373, 5.599], [7.523, 5.129, 11.196], [1.253, 4.615, 4.12], [13.782, 9.56, 11.655], [11.466, 4.838, 13.795], [8.701, 4.607, 5.167], [9.689, 3.502, 10.395], [11.795, 1.756, 8.826], [8.217, 0.984, 10.545], [3.359, 2.531, 8.132], [7.922, 4.675, 7.904], [12.373, 4.169, 5.857], [6.506, 5.272, 3.037], [4.099, 5.091, 6.622]]}}, "structure_relaxed_by_dft": {"cubic_cell_side_angstrom": 14.765, "positions_angstrom": {"Ge": [[4.228, 11.127, 8.59], [13.003, 9.005, 2.7], [5.135, 7.095, 14.488], [11.957, 13.9, 3.68], [5.821, 3.193, 11.331], [4.197, 14.189, 0.51], [5.473, 1.275, 2.503], [10.132, 14.078, 6.544], [2.544, 9.415, 10.373], [10.047, 7.242, 1.634], [1.533, 14.701, 13.384], [0.22, 11.661, 3.529], [7.368, 9.375, 0.971]], "S": [[12.278, 14.15, 5.874], [13.404, 10.372, 4.438], [4.557, 1.641, 0.481], [1.968, 13.897, 0.669], [8.55, 8.583, 2.707], [4.712, 9.985, 10.473], [4.393, 6.517, 12.438], [7.231, 7.858, 14.117], [3.978, 8.997, 0.096], [12.494, 0.904, 0.456]], "Se": [[2.344, 7.189, 9.488], [8.805, 13.485, 4.595], [5.692, 2.037, 9.183], [13.588, 12.478, 14.015], [9.409, 5.112, 0.981], [10.362, 12.098, 3.475], [0.568, 0.681, 9.708], [10.984, 8.51, 14.587], [7.602, 2.256, 2.253], [13.809, 5.182, 12.148], [5.35, 13.641, 2.508], [5.416, 13.181, 8.817], [1.523, 9.452, 12.499], [2.049, 8.325, 5.532], [14.084, 13.687, 2.679], [14.439, 2.99, 5.36], [4.616, 10.091, 6.464], [10.798, 2.64, 12.934], [8.089, 11.682, 12.837], [5.13, 9.729, 1.844], [4.32, 2.246, 4.349], [1.097, 10.639, 1.519], [1.843, 11.13, 8.858], [11.556, 9.064, 7.083], [11.701, 13.856, 9.549], [4.667, 5.411, 1.303], [13.771, 7.465, 10.135], [4.742, 13.116, 13.238], [2.035, 12.015, 5.046], [14.447, 6.568, 13.925], [0.485, 2.095, 13.454], [1.541, 5.433, 0.08], [9.953, 12.67, 8.448], [1.881, 2.618, 10.293], [13.451, 1.414, 10.88], [3.602, 0.108, 12.145], [6.925, 1.484, 12.615], [11.757, 10.288, 1.155], [8.277, 8.272, 6.631], [7.829, 8.589, 10.536], [0.159, 13.157, 12.215], [11.753, 13.935, 13.994], [8.342, 11.489, 0.398], [11.79, 7.077, 3.297], [0.412, 8.417, 1.842], [8.449, 2.001, 4.519], [9.38, 1.421, 7.233]], "Te": [[10.334, 11.232, 11.797], [1.478, 14.266, 6.049], [10.07, 6.733, 7.812], [7.771, 10.012, 8.462], [10.279, 8.522, 11.148], [14.647, 6.907, 5.413], [13.897, 8.771, 7.779], [5.544, 13.795, 6.356], [4.82, 6.643, 8.968], [3.045, 7.25, 3.409], [3.66, 4.214, 12.45], [2.052, 1.104, 3.912], [12.637, 4.817, 8.686], [0.684, 3.231, 1.033], [11.058, 1.209, 2.379], [5.555, 7.174, 4.879], [6.678, 11.42, 5.554], [7.606, 5.11, 11.289], [1.292, 4.728, 4.102], [13.904, 9.569, 11.613], [11.527, 4.911, 13.78], [8.717, 4.503, 5.304], [9.812, 3.351, 10.607], [11.797, 1.671, 8.857], [8.239, 0.898, 10.542], [3.364, 2.779, 8.237], [7.969, 4.727, 8.144], [12.575, 4.612, 5.97], [6.617, 5.142, 3.264], [4.252, 5.293, 6.706]]}}, "run_times": ["melt and quench on a learned NEP in LAMMPS, and an anneal on PET-MAD-S 1.6, 6 runs (100 atoms): 825 to 978 s each on 4 vCPUs (AMD EPYC).", "r²SCAN+rVV10 relaxation in VASP, 6 runs (100 atoms): 417 to 3,785 s each on 16 vCPUs (AMD EPYC, Intel Xeon).", "r²SCAN response to a field in VASP, with no result, 2 runs: 135 to 139 s each on 16 vCPUs (AMD EPYC).", "r²SCAN+rVV10 elastic constants in VASP, 6 runs (100 atoms): 1,241 to 1,828 s each on 16 vCPUs (AMD EPYC).", "HSE06 levels in VASP, 4 runs (100 atoms): 215 to 336 s each on 16 vCPUs (AMD EPYC, Intel Xeon).", "r²SCAN optical spectrum in VASP, 4 runs (100 atoms): 770 to 1,107 s each on 16 vCPUs (AMD EPYC).", "r²SCAN response to a field in VASP, 2 runs (100 atoms): 3,436 to 5,288 s each on 16 vCPUs (AMD EPYC).", "r²SCAN+rVV10 force constants in VASP, 2 runs (100 atoms): 890 to 982 s each on 16 vCPUs (AMD EPYC)."]}